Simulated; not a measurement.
{"property": "segregation of a dopant, solute or vacancy to a planar fault", "host": "Al", "host_structure": "fcc", "fault": "intrinsic stacking fault on (1 1 1)", "guest": "Cr on a site of Al", "series": ["Guests on sites of Al at the intrinsic stacking fault on (1 1 1) in fcc Al"], "definition": "A segregation energy is that of the cell with the guest at a site, less that with it at the reference, 12.7 Å from the fault's middle. A negative one means that the fault binds the guest.", "method": "r²SCAN, with plane waves and PAW, in a fixed periodic cell of 132 sites, in which the faults lie 25 Å apart and the guest 9.8 Å from its images. The learned potential PET-MAD, which knows no charge, relaxed 15 starts, with the guest or its neighbours pushed off each site. r²SCAN relaxed every atom, from each ideal site, keeping each start's symmetry. The plane waves faded out smoothly about a cutoff of 480 eV, with Gaussian smearing of 0.2 eV, and energies are taken to zero width. It was relaxed on 4×4×1 k-points, and its energy is on 10×10×3. The DFT code's search for lower electronic states ran on each final structure, on the coarser mesh, and included magnetic ones. PBEsol and RPBE repeated the main sites as single points on r²SCAN's structures, at 390 and 390 eV. The structures were scaled by 1.005 for PBEsol and 1.018 for RPBE, which brings the pure host to that functional's own volume. There is no spin–orbit coupling, and no vibration or temperature. Neighbours are listed out to 3.45 Å, or to 1.22 times the nearest one's distance if that is more.", "known_errors": "No segregation energy has been checked directly. The changes that they imply in an intrinsic fault's energy missed their check against four measured alloys of Cu and Ag, with 5 to 10% of solute: all fell, as measured, but the median error was 75% (8 mJ/m²), and the three of Cu fell too far. Wider or longer cells, or denser k-meshes, moved the energies of ten substitutional solutes in nonmagnetic elemental metals by 0.005 eV (5%) on average, and at most by 0.02. Larger cells weren't tried in compounds. A search with three times the starts and no symmetry changed one of 13 cases drawn at random, none of them an interstitial, by over 0.01 eV. That was Ni in TiN, by 0.06, which can leave its site in several directions. A metal's expansion is an estimate, corrected by the finer mesh's stress and a guessed stiffness, and can differ by 0.05 Å from its relaxed structure's.", "doubts": ["Some of these results are doubtful; see the notes after them."], "segregation_energy_on_the_site_nearest_the_fault's_middle_eV": {"r2SCAN": 0.019, "PBEsol": 0.059, "RPBE": 0.052}, "agreement": "The methods agree on the sign. They span 0.04, or 92% of their mean size.", "lowest_site_near_the_fault": {"height_ang": -5.79, "segregation_energy_eV": {"r2SCAN": -0.015, "PBEsol": -0.034, "RPBE": -0.028}}, "sites": [{"height_ang": -1.17, "segregation_energy_eV": {"r2SCAN": 0.019, "PBEsol": 0.059, "RPBE": 0.052}, "r2SCAN": {"without_the_guest": {"stacking": "hexagonal", "neighbours_ang": "6 Al at 2.825, 3 Al at 2.836, 3 Al at 2.852"}, "neighbours_ang": "3 Al at 2.789, 6 Al at 2.794, 3 Al at 2.806", "move_off_the_site_ang": 0.03, "moment_muB": 3.02, "segregation_on_the_coarser_mesh_eV": 0.046}}, {"height_ang": -3.49, "segregation_energy_eV": {"r2SCAN": 0.019, "PBEsol": 0.068, "RPBE": 0.056}, "r2SCAN": {"without_the_guest": {"stacking": "cubic", "neighbours_ang": "9 Al at 2.824, 3 Al at 2.836"}, "neighbours_ang": "3 Al at 2.784, 9 Al at 2.794", "move_off_the_site_ang": 0.03, "moment_muB": 3.01, "segregation_on_the_coarser_mesh_eV": 0.039}}, {"height_ang": -5.79, "segregation_energy_eV": {"r2SCAN": -0.015, "PBEsol": -0.034, "RPBE": -0.028}, "r2SCAN": {"without_the_guest": {"stacking": "cubic", "neighbours_ang": "9 Al at 2.824, 3 Al at 2.826"}, "neighbours_ang": "3 Al at 2.772, 9 Al at 2.788", "move_off_the_site_ang": 0.01, "moment_muB": 2.96, "segregation_on_the_coarser_mesh_eV": -0.005}}, {"height_ang": -10.41, "segregation_energy_eV": {"r2SCAN": -0.029}, "r2SCAN": {"without_the_guest": {"stacking": "cubic", "neighbours_ang": "12 Al at 2.825"}, "neighbours_ang": "6 Al at 2.782, 6 Al at 2.788", "move_off_the_site_ang": 0.0, "moment_muB": 2.95, "segregation_on_the_coarser_mesh_eV": -0.024}}, {"height_ang": -12.72, "role": "the reference", "stands_at_eV": 0.0, "r2SCAN": {"without_the_guest": {"stacking": "cubic", "neighbours_ang": "12 Al at 2.826"}, "neighbours_ang": "12 Al at 2.785", "move_off_the_site_ang": 0.0, "moment_muB": 2.98}}], "change_in_the_fault's_energy_for_each_percent_of_those_sites_mJ_per_m2": {"about": "It's an estimate for dilute guests spread at random, with no segregation. One part sums the energies on the 6 atomic planes of Al nearest the fault, and is uncertain by about 4.0, from the reference alone. The other is from the clean fault's energies in the DFT code under biaxial strains of ±2%, as each per cent changes the lattice by −0.067%, taken as alike along all axes.", "r2SCAN": 1.1, "its_parts": {"from_the_sites": 1.1, "from_the_lattice": 0.0}}, "relaxation_volume_at_the_reference_from_the_cell's_pressure_r2SCAN_ang3": -3.2, "clean_fault_r2SCAN": {"energy_mJ_per_m2": 159, "expansion_along_the_normal_ang": 0.05, "volume_for_each_site_ang3": 15.98}, "perfect_crystal_r2SCAN": {"space_group": "Fm-3m (225)", "unstrained_cell_to_which_the_indices_refer": {"a_ang": 3.995, "b_ang": 3.995, "c_ang": 3.995, "alpha": 90.0, "beta": 90.0, "gamma": 90.0}, "bulk_modulus_at_fixed_shape_and_sites_GPa": 92}, "structures_r2SCAN": {"about": "The atoms are those nearest the guest, in Å from it, with z along the fault's normal.", "cell_ang": [[8.475, -4.893, 0.0], [0.0, 9.786, 0.0], [0.0, 0.0, 25.431]], "at_a_height_of_-1.17_ang": ["Cr 0.000 0.000 0.000", "Al 1.404 0.811 2.269", "Al 0.000 -1.622 2.269", "Al -1.404 0.811 2.269", "Al 1.387 2.425 -0.030", "Al 2.793 -0.011 -0.030", "Al -1.406 -2.414 -0.030", "Al 1.406 -2.414 -0.030", "Al -2.793 -0.011 -0.030", "Al -1.387 2.425 -0.030", "Al 1.394 0.805 -2.299", "Al 0.000 -1.609 -2.299", "Al -1.394 0.805 -2.299", "Al -2.854 -1.648 2.302", "Al 2.854 -1.648 2.302", "Al 0.000 3.296 2.302", "Al -2.851 -1.646 -2.348", "Al 2.851 -1.646 -2.348", "Al 0.000 3.292 -2.348", "Al 0.000 0.000 4.606", "Al 2.810 3.257 2.281", "Al 4.225 0.806 2.281", "Al -1.415 -4.062 2.281", "Al 1.415 -4.062 2.281", "Al -4.225 0.806 2.281", "Al -2.810 3.257 2.281", "Al 2.806 3.253 -2.338", "Al 4.220 0.803 -2.338", "Al -1.415 -4.056 -2.338", "Al 1.415 -4.056 -2.338"], "at_the_reference": ["Cr 0.000 0.000 0.000", "Al 1.395 0.805 -2.271", "Al -1.395 -0.805 2.271", "Al 1.395 -0.805 2.271", "Al 0.000 -1.611 -2.271", "Al 0.000 1.611 2.271", "Al -1.395 0.805 -2.271", "Al 1.394 2.414 0.000", "Al 2.787 0.000 0.000", "Al -1.394 -2.414 0.000", "Al 1.394 -2.414 0.000", "Al -2.787 0.000 0.000", "Al -1.394 2.414 0.000", "Al 2.849 1.645 2.309", "Al -2.849 -1.645 -2.309", "Al 0.000 -3.290 2.309", "Al 2.849 -1.645 -2.309", "Al -2.849 1.645 2.309", "Al 0.000 3.290 -2.309", "Al -4.220 -0.803 2.302", "Al 2.806 3.253 -2.302", "Al -2.806 -3.253 2.302", "Al 4.220 0.803 -2.302", "Al -1.414 -4.056 -2.302", "Al 2.806 -3.253 2.302", "Al 1.414 -4.056 -2.302", "Al 4.220 -0.803 2.302", "Al -4.220 0.803 -2.302", "Al -1.414 4.056 2.302", "Al -2.806 3.253 -2.302"]}, "notes_on_the_results": {"doubts": ["The two farthest sites differ by 0.029 eV, or 153% of the largest energy near the fault, so the reference is that uncertain.", "In PBEsol the largest moments at the main sites are 2.15, 2.22, 2.27 and 2.09 μB, unlike r²SCAN's, so its energies are of another magnetic state."]}, "run_times": ["r²SCAN relaxation of the perfect crystal, in the DFT code (1 atoms): 9 s on 8 vCPUs (AMD EPYC).", "r²SCAN relaxation of a fault, with single points of it and of the perfect crystal, in the DFT code (11 atoms): 44 s on 16 vCPUs (AMD EPYC).", "a search of a guest's sites and forms on the learned potential PET-MAD (132 atoms): 42 s on 16 vCPUs (AMD EPYC).", "r²SCAN runs of the wide cell without a guest, in the DFT code, 2 runs (132 atoms): 45 to 49 s each on 16 vCPUs (AMD EPYC).", "r²SCAN relaxation and single point of a guest at one site, in the DFT code, 5 runs (132 atoms): 546 to 810 s each on 16 vCPUs (AMD EPYC, AMD EPYC 9755, Intel Xeon).", "PBEsol search for the perfect crystal's volume, in the DFT code (1 atoms): 4 s on 8 vCPUs (AMD EPYC).", "PBEsol single points on r²SCAN's structures, in the DFT code, 4 runs (132 atoms): 185 to 450 s each on 16 vCPUs (AMD EPYC, Intel Xeon).", "RPBE search for the perfect crystal's volume, in the DFT code (1 atoms): 5 s on 8 vCPUs (AMD EPYC).", "RPBE single points on r²SCAN's structures, in the DFT code, 4 runs (132 atoms): 182 to 431 s each on 16 vCPUs (AMD EPYC, Intel Xeon)."]}